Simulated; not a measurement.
{"formula": "ZnSeO3", "space_group": "Pbca", "property": "relaxed structure and ground state", "method": {"name": "r²SCAN0", "program": "dft", "in_general": "The crystal is relaxed with density functional theory in a plane-wave PAW code, using r²SCAN0, a hybrid of r²SCAN with a quarter of exact exchange, with spin. DFT starts from a learned potential's guess (PET-MAD or PET-OMat) where that lies near the starting structure, and from the starting structure too where the guess goes far. A few collinear magnetic orders are tried wherever a moment survives, and the relaxation keeps the starting symmetry unless such an order lowers it. All this is at 0 K, for perfectly ordered crystals, without zero-point energy, spin–orbit coupling, a Hubbard U or long-range dispersion forces. Here r²SCAN relaxes each crystal first and searches its magnetic orders. r²SCAN0 then relaxes it again on a coarser k-mesh, and its energy is corrected to the usual mesh by the change that r²SCAN shows between the two. In HSE06, where we tested it, that leaves an error of about 2 meV per atom in an insulator, and up to 20 in a metal. Where both functionals give a crystal no moments and a gap of over 0.15 eV, and r²SCAN shows that the coarser mesh displaces its structure, that is corrected in the same way."}, "values": {"volume_Å3_per_atom": 13.34, "density_g_per_cm3": 4.79, "formation_energy_eV_per_atom": -1.215, "band_gap_eV": 6.96, "least_direct_gap_eV": 6.96, "magnetic_order": "none"}, "structure": {"cell": {"a": 6.181, "b": 11.929, "c": 7.239}, "sites": [["Zn", "8c", 0.1328, 0.0953, 0.1083], ["Se", "8c", 0.1092, 0.1417, 0.543], ["O", "8c", 0.0177, 0.5944, 0.1519], ["O", "8c", 0.161, 0.565, 0.5272], ["O", "8c", 0.1984, 0.2341, 0.9699]], "relaxed_in": "r²SCAN0", "starting_structure": "a measured one from the Crystallography Open Database", "before_relaxation": {"space_group": "Pbca", "cell": {"a": 6.225, "b": 11.976, "c": 7.188}, "sites": [["Zn", "8c", 0.1352, 0.0957, 0.1074], ["Se", "8c", 0.1118, 0.1425, 0.5445], ["O", "8c", 0.0154, 0.5932, 0.1518], ["O", "8c", 0.1602, 0.5655, 0.5311], ["O", "8c", 0.202, 0.234, 0.9657]]}}, "measured": ["Measured at an unlisted temperature: a = 6.225 Å, b = 11.976 Å and c = 7.188 Å (Bensch and Günter, Zeitschrift für Kristallographie 174, 291, 1986; COD 9017370). The relaxed volume is 0.4% smaller. In the measured cell, the relaxed fractional coordinates put every atom within 0.04 Å of its measured place."], "notes_on_the_results": {"notes": ["Relaxed ZnSeO₃: space group Pbca, 40 atoms in the primitive cell, 13.34 Å³ per atom, 4.79 g/cm³", "Neighbours: Zn has 5 O at 1.97 to 2.18 Å. Se has 3 O (1 at 1.67, 1 at 1.69 and 1 at 1.71 Å) [SeO₃ trigonal pyramid]. O1 has 1 Se at 1.71 Å and 2 Zn at 1.97 and 2.18 Å. O2 has 1 Se at 1.69 Å and 2 Zn at 2.01 and 2.10 Å. O3 has 1 Se at 1.67 Å and 1 Zn at 1.98 Å (Se–O–Zn 121°). The shortest Zn–Zn distance is 3.21 Å.", "Formation energy: −1.215 eV per atom, from hcp Zn (space group P6_3/mmc), trigonal Se (space group P3_121) and O₂ molecules.", "Magnetism: no moments.", "r²SCAN had relaxed the crystal to 13.51 Å³ per atom.", "Band gap (r²SCAN0): 6.96 eV, direct, at a point near k = (0, 0, 0.24). On this structure r²SCAN's gap is 4.80 eV, and direct. Here k is in the reciprocal axes of the conventional cell."]}, "run_times": {"this_calculation": ["The learned potential PET-MAD, first guess at the structure, which DFT may not use (40 atoms): 11 s on 4 vCPUs (Intel Xeon).", "r²SCAN single point, 3 runs (40 atoms): from 15 s to 31 s (both of those: 90 k-points) on 16 vCPUs, summing to 62 s.", "r²SCAN single point (40 atoms, 8 k-points): 16 s on 4 vCPUs (Intel Xeon).", "r²SCAN relaxation (40 atoms, 18 k-points, 6 steps): 17 s on 16 vCPUs (AMD EPYC).", "r²SCAN0 relaxation (40 atoms, 8 k-points, 7 steps): 3.7 min on 16 vCPUs (Intel Xeon).", "r²SCAN single point with band energies, 3 runs (40 atoms, 18 k-points): from 9 s (bands at 6 k-points) to 32 s (bands at 60 k-points) on 16 vCPUs (AMD EPYC), summing to 52 s.", "r²SCAN0 single point with band energies (40 atoms, 12 k-points, bands at 3 k-points): 2.8 min on 16 vCPUs (Intel Xeon).", "Together these used 2.4 vCPU-hours."]}}